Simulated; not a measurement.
{"formula": "Cs2Mg(SeO4)2·6H2O", "space_group": "P2_1/c", "property": "orbital make-up of the electronic states", "method": {"name": "r²SCAN, with Löwdin's projections of the states", "program": "our DFT code", "known_error": "In our tests on 61 crystals, our DFT code and VASP agreed within 0.05 eV on a centre and 1 point on a share nine times in ten, but another choice of orbitals often changes a share by 10 to 60% of itself, and typically moves a centre by 0.1 eV, or by 0.3 for an early metal's d and 0.7 for a metal's p."}, "notes": ["Our DFT code projects the states on free atoms' orbitals, made orthogonal by Löwdin's method, and our own script averages over energy, so counts and shares are approximate.", "A shell's centre is the mean energy of the middle 80% of its filled states, over all its element's atoms, and its marks are the means around their 10% and 90% points. Its count includes its share of the bonds, so a formally empty shell has one too.", "What a shell has below the lowest energy that is counted, as in the 2s bands of N, O and F, is left out, so its count can be short.", "Energies are from the valence-band top, and states are counted down to −12 eV, or −17 for Cs 5p. A shell may have gaps between its marks, so its centre is a mean and needn't be a level. Weight in a distant band can pull a mark far out, and the centre too.", "The shares of the highest filled and the lowest empty state are means over any states that are degenerate with them. Those within 0.3 eV can differ, since a flatter band nearby can outweigh that state.", "The empty d shell of Cs isn't projected on, so the other atoms' shares take in part of that weight.", "These states are calculated without spin–orbit coupling, which would split Cs 5p and Se 4p.", "The remaining notes are on the crystal's structure and ground state.", "The gap in r²SCAN is typically 20 to 30% too narrow, by our tests."], "caution": "Some of these results are doubtful; see the notes after them.", "values": {"filled_shells": {"Cs 5p": {"electrons_per_atom": 6.0, "centre_eV": -5.49, "lower_mark_eV": -5.6, "upper_mark_eV": -4.6}, "H 1s": {"electrons_per_atom": 0.4, "centre_eV": -6.41, "lower_mark_eV": -7.4, "upper_mark_eV": -3.8}, "Se 4p": {"electrons_per_atom": 1.4, "centre_eV": -4.68, "lower_mark_eV": -6.0, "upper_mark_eV": -3.2}, "O 2p": {"electrons_per_atom": 5.0, "centre_eV": -2.36, "lower_mark_eV": -6.4, "upper_mark_eV": -0.2}}, "shares_within_0.3_eV_of_the_valence_band_top_percent": {"O 2p": 98, "the rest": 1}, "shares_within_0.3_eV_of_the_conduction_band_bottom_percent": {"O 2p": 26, "H 1s": 8, "the rest": 66}, "shares_of_the_highest_filled_state_percent": {"O 2p": 98, "the rest": 2}, "shares_of_the_lowest_empty_state_percent": {"O 2p": 22, "H 1s": 8, "the rest": 70}}, "structure": {"cell": {"a": 6.476, "b": 12.998, "c": 9.48, "beta": 106.08}, "sites": [["Cs", "4e", 0.3479, 0.1486, 0.6334], ["Mg", "2a", 0, 0, 0], ["H", "4e", 0.011, 0.6799, 0.6489], ["H", "4e", 0.0741, 0.5939, 0.768], ["H", "4e", 0.0909, 0.1276, 0.2327], ["H", "4e", 0.3134, 0.0943, 0.2055], ["H", "4e", 0.3138, 0.6352, 0.5219], ["H", "4e", 0.3331, 0.5582, 0.4017], ["Se", "4e", 0.2595, 0.6447, 0.1012], ["O", "4e", 0.0067, 0.1062, 0.8347], ["O", "4e", 0.0403, 0.6859, 0.1411], ["O", "4e", 0.16, 0.1061, 0.1579], ["O", "4e", 0.1972, 0.5726, 0.9531], ["O", "4e", 0.2852, 0.5632, 0.4909], ["O", "4e", 0.4047, 0.7439, 0.0779], ["O", "4e", 0.4068, 0.5751, 0.2385]], "relaxed_in": "r²SCAN", "starting_structure": "a calculated one from the Materials Project"}, "ground_state": {"method": "r²SCAN", "program": "our DFT code", "energy_above_hull_meV_per_atom": 0, "magnetic_order": "none"}, "notes_on_the_results": {"notes": ["The highest energy at which Cs 5p holds most of the states is −5.37 eV, and the next band begins 0.20 eV above that.", "The rest of the states lies in shells that aren't named, such as most elements' outer s, or in no orbital, as between the atoms. At the conduction-band bottom it is so large that the named shells are a poor description. Most metals' empty p shells aren't projected on, so their neighbours' counts and shares take in part of that weight."]}, "run_times": {"this_property": ["Our DFT code, r²SCAN single point with density of states (62 atoms, 36 k-points, 270-point k-mesh for the density of states): 5.7 min on 16 vCPUs (Intel Xeon)."]}}